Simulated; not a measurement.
{"formula": "Sr2Zn(OH)6", "space_group": "P2_1/c", "property": "Bader charges", "method": {"name": "r²SCAN, with Bader's analysis of the density", "program": "our DFT code", "known_error": "In our tests on over 100 crystals, our DFT code's and VASP's mean charges of an element differed by 0.01 e in the median, and by about 0.3 e at most, in perchlorates, where our DFT code's match a calculation with all the electrons."}, "notes": ["A Bader charge is not an oxidation state: in a salt it's usually smaller, and in an alloy it also counts how the atoms share the space.", "Our own script averages the atoms' charges, and gives any maximum of the density on a bond between two like atoms of a non-metal or metalloid to those atoms.", "The remaining notes are on the crystal's structure and ground state.", "The gap in r²SCAN is typically 20 to 30% too narrow, by our tests."], "values": {"mean_charges_e": {"Sr": 1.66, "Zn": 1.34, "O": -1.33, "H": 0.56}, "mean_basin_volumes_Å3": {"Sr": 16.2, "Zn": 9.2, "O": 14.8, "H": 2.1}}, "structure": {"cell": {"a": 5.716, "b": 6.184, "c": 9.849, "beta": 124.78}, "sites": [["Sr", "4e", 0.2812, 0.0753, 0.746], ["Zn", "2a", 0, 0, 0], ["O", "4e", 0.1415, 0.0314, 0.2473], ["O", "4e", 0.2172, 0.7191, 0.0484], ["O", "4e", 0.3878, 0.2107, 0.0556], ["H", "4e", 0.2906, 0.5755, 0.8093], ["H", "4e", 0.3029, 0.7177, 0.9874], ["H", "4e", 0.2868, 0.1818, 0.469]], "relaxed_in": "r²SCAN", "starting_structure": "a measured one from the Crystallography Open Database"}, "ground_state": {"method": "r²SCAN", "program": "our DFT code", "energy_above_hull_meV_per_atom": 0, "magnetic_order": "none"}, "run_times": {"this_property": ["Our DFT code, r²SCAN single point with Bader charges (30 atoms, 140 k-points): 11 s on 16 vCPUs (AMD EPYC)."]}}